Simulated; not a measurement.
{"formula": "C10H2Cl4F3NO2", "space_group": "P-1", "property": "Bader charges", "method": {"name": "r²SCAN+rVV10, with Bader's analysis of the density", "program": "our DFT code", "known_error": "In our tests on over 100 crystals, our DFT code's and VASP's mean charges of an element differed by 0.01 e in the median, and by about 0.3 e at most, in perchlorates, where our DFT code's match a calculation with all the electrons."}, "notes": ["Sites are numbered by element in the order of the structure's list, and are given only where an element's atoms differ by 0.05 e or more.", "A Bader charge is not an oxidation state: in a salt it's usually smaller, and in an alloy it also counts how the atoms share the space.", "Our own script averages the atoms' charges, and gives any maximum of the density on a bond between two like atoms of a non-metal or metalloid to those atoms.", "The remaining notes are on the crystal's structure and ground state.", "In a crystal of molecules, the gap in r²SCAN+rVV10 was typically 35 to 45% narrower than by G₀W₀ in our tests."], "structure": {"cell": {"a": 4.789, "b": 10.842, "c": 12.069, "alpha": 102.31, "beta": 102.35, "gamma": 92.72}, "sites": [["C", "2i", 0.0611, 0.4926, 0.2107], ["C", "2i", 0.0752, 0.3813, 0.6315], ["C", "2i", 0.0686, 0.386, 0.1253], ["C", "2i", 0.0909, 0.7266, 0.875], ["C", "2i", 0.105, 0.51, 0.7079], ["C", "2i", 0.1052, 0.9196, 0.3453], ["C", "2i", 0.2206, 0.6206, 0.239], ["C", "2i", 0.2431, 0.7308, 0.7884], ["C", "2i", 0.2434, 0.8159, 0.3976], ["C", "2i", 0.2555, 0.6205, 0.7045], ["H", "2i", 0.2094, 0.8282, 0.4856], ["H", "2i", 0.4723, 0.8256, 0.401], ["O", "2i", 0.1896, 0.341, 0.5527], ["O", "2i", 0.4046, 0.6596, 0.197], ["N", "2i", 0.122, 0.6909, 0.3323], ["Cl", "2i", 0.1034, 0.8581, 0.9823], ["Cl", "2i", 0.2632, 0.3888, 0.0222], ["Cl", "2i", 0.4212, 0.87, 0.7864], ["Cl", "2i", 0.4536, 0.6249, 0.6032], ["F", "2i", 0.1459, 0.916, 0.2383], ["F", "2i", 0.1801, 0.0877, 0.663], ["F", "2i", 0.2173, 0.0343, 0.4129]], "relaxed_in": "r²SCAN+rVV10", "starting_structure": "a measured one from the Crystallography Open Database"}, "values": {"mean_charges_e": {"C": 0.6, "H": 0.13, "O": -1.19, "N": -1.27, "Cl": -0.14, "F": -0.68}, "charges_of_unlike_sites_e": {"C1": 0.03, "C2": 1.52, "C3": 0.15, "C4": 0.17, "C5": 0.03, "C6": 1.86, "C7": 1.51, "C8": 0.16, "C9": 0.4, "C10": 0.15}, "mean_basin_volumes_Å3": {"C": 7.5, "H": 5.5, "O": 17.8, "N": 11.2, "Cl": 27.7, "F": 15.3}}, "ground_state": {"method": "r²SCAN+rVV10", "program": "our DFT code", "energy_above_hull_meV_per_atom": 145, "magnetic_order": "none"}, "notes_on_the_results": {"notes": ["The basins leave out 3% of the cell, where the density is under 0.001 electrons per bohr³."]}, "run_times": {"this_property": ["Our DFT code, r²SCAN+rVV10 single point with Bader charges (44 atoms, 72 k-points): 46 s on 16 vCPUs (AMD EPYC)."]}}